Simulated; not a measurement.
{"formula": "IrSbBr6", "space_group": "C2", "property": "orbital make-up of the electronic states", "method": {"name": "r²SCAN+rVV10, with Löwdin's projections of the states", "program": "our DFT code", "known_error": "In our tests on 61 crystals, our DFT code and VASP agreed within 0.05 eV on a centre and 1 point on a share nine times in ten, but another choice of orbitals often changes a share by 10 to 60% of itself, and typically moves a centre by 0.1 eV, or by 0.3 for an early metal's d and 0.7 for a metal's p."}, "notes": ["Our DFT code projects the states on free atoms' orbitals, made orthogonal by Löwdin's method, and our own script averages over energy, so counts and shares are approximate.", "A shell's centre is the mean energy of the middle 80% of its filled states, over all its element's atoms, and its marks are the means around their 10% and 90% points. Its count includes its share of the bonds, so a formally empty shell has one too.", "Energies are from the valence-band top, and states are counted down to −12 eV, or −17 for Sb 5s, Sb 5p and Br 4p. A shell may have gaps between its marks, so its centre is a mean and needn't be a level. Weight in a distant band can pull a mark far out, and the centre too.", "The shares of the highest filled and the lowest empty state are means over any states that are degenerate with them. Those within 0.3 eV can differ, since a flatter band nearby can outweigh that state.", "The rest of the states lies in shells that aren't named, such as most elements' outer s, or in no orbital, as between the atoms. Most metals' empty p shells aren't projected on, so their neighbours' counts and shares take in part of that weight.", "These states are calculated without spin–orbit coupling, which would split Br 4p, Ir 5d and Sb 5p.", "The remaining notes are on the crystal's structure and ground state.", "In our tests on compounds of Rh, Ir, Pd, Pt or Au with oxygen or a halogen, the gap in r²SCAN+rVV10 was typically 30 to 50% narrower than HSE06's, which may itself be too wide."], "structure": {"cell": {"a": 6.722, "b": 11.672, "c": 6.533, "beta": 109.68}, "sites": [["Ir", "2a", 0, 0, 0], ["Sb", "2a", 0, 0.3326, 0], ["Br", "4c", 0.225, 1.0021, 0.7638], ["Br", "4c", 0.2303, 0.1475, 0.2476], ["Br", "4c", 0.2256, 0.85, 0.2438]], "relaxed_in": "r²SCAN+rVV10", "starting_structure": "a calculated one from the Open Quantum Materials Database"}, "values": {"filled_shells": {"Ir 5d": {"electrons_per_atom": 7.6, "centre_eV": -2.66, "lower_mark_eV": -5.1, "upper_mark_eV": -0.5}, "Sb 5s": {"electrons_per_atom": 2.0, "centre_eV": -8.39, "lower_mark_eV": -11.8, "upper_mark_eV": -0.9}, "Sb 5p": {"electrons_per_atom": 2.1, "centre_eV": null, "lower_mark_eV": null, "upper_mark_eV": -2.5}, "Br 4p": {"electrons_per_atom": 5.2, "centre_eV": -3.23, "lower_mark_eV": -5.4, "upper_mark_eV": -1.3}}, "shares_within_0.3_eV_of_the_valence_band_top_percent": {"Br 4p": 53, "Ir 5d": 35, "Sb 5s": 10, "the rest": 1}, "shares_within_0.3_eV_of_the_conduction_band_bottom_percent": {"Ir 5d": 44, "Br 4p": 38, "Sb 5p": 11, "the rest": 7}, "shares_of_the_highest_filled_state_percent": {"Br 4p": 56, "Ir 5d": 32, "Sb 5s": 11}, "shares_of_the_lowest_empty_state_percent": {"Ir 5d": 47, "Br 4p": 36, "Sb 5p": 10, "the rest": 7}}, "ground_state": {"method": "r²SCAN+rVV10", "program": "our DFT code", "energy_above_hull_meV_per_atom": 41, "magnetic_order": "none"}, "notes_on_the_results": {"notes": ["Part of Sb 5p lies far down, among the s bands, which pull its lower mark down to −13.4 eV, and can pull its centre too, which comes out at −5.23 eV, so neither is given as a value."]}, "run_times": {"this_property": ["Our DFT code, r²SCAN+rVV10 single point with density of states (8 atoms, 100 k-points, 900-point k-mesh for the density of states): 51 s on 16 vCPUs (Intel Xeon)."]}}